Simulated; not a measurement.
{"formula": "Eu3SnI8", "space_group": "R-3m", "property": "effective masses", "method": {"name": "r²SCAN+rVV10 without spin–orbit coupling or phonons, as the bare bands' conductivity masses, averaged over each edge's carriers at 300 K", "program": "The DFT code and BoltzTraP2 26.3.1", "known_error": "We have no test on magnets or on bands as narrow as its holes', whose masses depend strongly on the functional, and whose real carriers often hop as small polarons."}, "notes": ["A carrier's mass is the harmonic mean over directions.", "The distance to the next band is the least at one k-point, among the states within 0.1 eV of the edge.", "A density-of-states mass is that of one band with both spins which would hold as many carriers.", "Spin–orbit coupling splits a degenerate valence top, and can make the holes' density-of-states mass lighter.", "The moments are held in their order, which a real crystal may have lost at 300 K. Another order, even of nearly the same energy, can halve or double a heavy mass.", "Values are capped at 50 mₑ. A heavier mass is only rough, and the interpolation's noise can make it far too light.", "r²SCAN+rVV10 puts europium's filled 4f states too high, so the holes here may be theirs where a real crystal's aren't.", "Coordinates of k are in the reciprocal axes of the conventional cell.", "The remaining notes are on the crystal's structure and ground state.", "r²SCAN can make the volume of a compound of divalent Eu 5% too small.", "r²SCAN puts europium's filled 4f states too high, so the real gap may be much wider than r²SCAN's.", "The ground state's two gaps alone don't show whether spin–orbit coupling has inverted the bands.", "With spin–orbit coupling a gap in r²SCAN+rVV10 is usually too narrow, unless the bands are inverted, so it needn't be nearer the real one than the gap without.", "r²SCAN+rVV10 can choose the wrong magnetic order, or give one to a crystal that really has none."], "caution": "Some of these results are doubtful; see the notes after them.", "values": {"electron_mass_mₑ": 0.45, "electron_masses_by_direction_mₑ": {"in the ab plane": 0.3, "along c": "over 50"}, "electron_density_of_states_mass_mₑ": 0.56, "effective_density_of_conduction_states_at_300_K_per_cm3": 1.1e+19, "conduction_bottom_at": "zone-boundary point k = (0, 0, 1.5)", "distance_to_the_next_conduction_band_of_its_spin_eV": 0.75, "distance_to_the_conduction_bottom_of_the_other_spin_eV": 0.0, "hole_mass_mₑ": 18, "hole_masses_by_direction_mₑ": {"in the ab plane": 12, "along c": "over 50"}, "hole_density_of_states_mass_mₑ": 9.1, "effective_density_of_valence_states_at_300_K_per_cm3": 6.9e+20, "valence_top_at": "zone-boundary point k = (0, 0, 1.5)", "distance_to_the_next_valence_band_of_its_spin_eV": 0.0, "distance_to_the_valence_top_of_the_other_spin_eV": 1.97}, "structure": {"cell": {"a": 4.6, "c": 84.051}, "sites": [["Eu", "3a", 0, 0, 0], ["Eu", "6c", 0, 0, 0.4173], ["Sn", "3b", 0, 0, 0.5], ["I", "6c", 0, 0, 0.062], ["I", "6c", 0, 0, 0.1453], ["I", "6c", 0, 0, 0.2275], ["I", "6c", 0, 0, 0.3114]], "relaxed_in": "r²SCAN+rVV10", "starting_structure": "a calculated one, made by putting other elements into a structure from the Materials Project or the Crystallography Open Database and relaxing it with the learned potential PET-OMat"}, "ground_state": {"method": "r²SCAN+rVV10", "program": "dft", "energy_above_hull_meV_per_atom": 10, "magnetic_order": "ferromagnetic", "kind_of_order_is_decided_in_this_method": false}, "notes_on_the_results": {"notes": ["Spin–orbit coupling, which is left out, takes much of r²SCAN+rVV10's gap, so the real masses may be far from these, and even several times lighter.", "Electrons, whose edge lies at the zone-boundary point k = (0, 0, 1.5): 0.30 mₑ in the ab plane and 2500 along c, with a harmonic mean of 0.45. Their density-of-states mass, that of one band with both spins which would hold as many carriers as all their valleys do, is 0.56 mₑ. At the edge's own wavevector, the next band of its spin lies 0.85 eV higher. Among the states within 0.1 eV of the edge, that vertical distance falls to about 0.75 eV. The other spin's edge lies at about the same level.", "Holes, whose edge lies at the zone-boundary point k = (0, 0, 1.5): 11.9 mₑ in the ab plane and over 6700 along c, with a harmonic mean of 17.8. Their density-of-states mass, that of one band with both spins which would hold as many carriers as all their valleys do, is 9.13 mₑ. Two bands of one spin meet at the edge, to within 5 meV. The other spin's edge lies about 1.97 eV lower.", "The gap of these bands, 0.27 eV, is well under HSE06's, 2.06, so their edges may be other states than the real ones, or have other shapes.", "The remaining notes are on the crystal's structure and ground state.", "The magnetic order is undecided, since the lowest states are too close to rank with confidence."]}, "run_times": {"this_property": ["r²SCAN+rVV10 single point with band energies, 7 runs (12 atoms, 128 k-points, spin-polarised): from 27 s (bands at 16 k-points) to 3.1 min (bands at 320 k-points) on 16 vCPUs (Intel Xeon), summing to 8.9 min.", "BoltzTraP2, band interpolation and Boltzmann transport (12 atoms, 23 bands, 79 irreducible k-points): 16 s on 4 vCPUs (AMD EPYC).", "Together these used 2.4 vCPU-hours."]}}